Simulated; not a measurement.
{"reaction": "GeCl3(hfac) → GeCl3 + hfac", "what": "Loss of hfac from trichloro(hexafluoroacetylacetonato)germane as a radical, in the gas", "ligands": {"hfac": "hexafluoroacetylacetonato"}, "about": "Each species is calculated as one uncharged molecule in vacuum, in its lowest form found, whatever its form in a real solid, liquid or vapour. Molecules are chosen to fill series, and some have never been made.", "series": ["Loss of hfac from MCl3(hfac) as a radical, in the gas", "Loss of X from GeCl3X as a radical, in the gas"], "method": {"program": "The DFT code, in Gaussian basis sets, with all electrons and scalar relativity (X2C).", "structures": "Shapes, conformers and spins were searched with the learned potential OrbMol-v2. The lowest few of each spin were then relaxed in PBE0-D3(BJ), which also gave the harmonic vibrations. That used x2c-TZVPPall on C and H, and the energies' basis on other atoms.", "energies": "Single points on those structures, each with a search for lower electronic states, in x2c-TZVPPall (quadruple zeta from K on) with added diffuse functions, and with no counterpoise correction. Open shells are unrestricted, and so is a singlet where that lowers it. Each species has the spin that is lowest in ωB97M-V, which is the main method. ωB97M(2) is a double hybrid.", "CCSD(T)": "On restricted Hartree–Fock orbitals, in x2c-TZVPPall, plus MP2's change on going to x2c-QZVPPall with added diffuse functions. Hf to Hg instead have cc-pwCVTZ-PP and cc-pwCVQZ-PP, with core potentials. The valence is correlated, with any shells just under it, and the rest is frozen. It isn't extrapolated to a complete basis.", "thermal_terms": "An ideal gas at 1 bar, of rigid rotors with PBE0-D3(BJ)'s unscaled harmonic vibrations. The entropy of modes under about 100 cm⁻¹ is damped by Grimme's formula. Only one conformer counts, so entropies and free energies of floppy molecules are rough. All the methods share these terms, and the spin–orbit shift.", "charges_and_bond_orders": "Intrinsic charges and spin populations come from the DFT code's own form of intrinsic atomic orbitals, and bond orders are Wiberg–Mayer indices in similar orbitals.", "spin_orbit_coupling": "Only degenerate radicals' first-order lowering is counted, from their PBE0 orbitals, or for a free atom from the DFT code's built-in PBE atom."}, "check_against_measurements": "This reaction counts as unchecked, as the check had too few cases like it. On 36 measured main-group bond enthalpies (nearly all to H, halogens or alkyls, and none of them to Ga or In), ωB97M-V is off by a mean of 10 kJ/mol (3.1%), and passes the marks that were set beforehand.", "check_of_the_search": "Of 139 random reactions that were searched again, with 2.5 times the effort and other random starts, 0 of 263 species and 2 of 32 saddles came out over 4 kJ/mol lower. The largest fall in a barrier was 41 kJ/mol (13%). The reaction enthalpies moved by a mean of 0.1 kJ/mol (0.04%). That leaves out 1 whose repeat hadn't ended.", "products_less_reactants": {"enthalpy_at_298_K_kJ_per_mol": {"ωB97M-V": 286.1, "PBE0-D3(BJ)": 272.4, "r²SCAN-D4": 265.5, "ωB97M(2)": 300.1, "CCSD(T)": 299.7}, "agreement": "The 5 values agree on its sign. They span 35 kJ/mol, or 12% of ωB97M-V's.", "its_parts_kJ_per_mol": {"ωB97M-V electronic energy": 296.8, "spin–orbit shift": 0.0, "PBE0-D3(BJ) zero-point energy": -11.3, "heating to 298 K": 0.6}, "PBE0-D3(BJ)_entropy_at_298_K_J_per_mol_K": 206, "ωB97M-V_Gibbs_energy_at_1_bar_kJ_per_mol": {"298 K": 225, "500 K": 180, "700 K": 136}, "D3(BJ)_dispersion's_part_of_PBE0's_value_kJ_per_mol": 18.3}, "the_broken_bond_in_PBE0-D3(BJ)": {"ligand": "hfac", "binds": "by 1 of its 2 possible donor atoms", "distances_Å": {"Ge–O": [1.794, 2.699]}, "sum_of_those_bonds'_orders": 0.72, "relaxed_force_constant_N_per_m": 211, "ligand's_intrinsic_charge_e": -0.45, "ligand's_Bader_charge_e": -0.68, "electronic_energy_to_part_the_unrelaxed_fragments_kJ_per_mol": 334, "their_relaxation_afterwards_kJ_per_mol": {"the rest": -8, "the ligand": -44}}, "ceilings_on_the_rate": {"method": "A rough ceiling, as no path was searched: the equilibrium constant, times the rate at which the two products would rejoin if every collision of hard spheres 5 Å across did so, and at most kT/h. A barrier to rejoining, a change of spin or the need to line up makes the real rate lower, perhaps by powers of ten. It's the forward rate alone, in the high-pressure limit, so a small molecule at a reactor's pressure can be far slower, and a surface far faster. The rates aren't checked against measurements, and an error of 10 kJ/mol changes one 8-fold at 300 °C. The methods share their entropies, whose error can be tenfold too, and isn't in the spread.", "200 °C": {"log10_of_the_rate_per_s": {"ωB97M-V": -11.0, "PBE0-D3(BJ)": -9.5, "r²SCAN-D4": -8.7, "ωB97M(2)": -12.5, "CCSD(T)": -12.5}, "spread_across_methods_in_powers_of_ten": 3.8, "in_ωB97M-V": {"set_by": "the products' parting", "ΔH_kJ_per_mol": 285, "log10_of_the_prefactor_of_exp(−ΔH/RT)_per_s": 20.4}}, "300 °C": {"log10_of_the_rate_per_s": {"ωB97M-V": -5.4, "PBE0-D3(BJ)": -4.2, "r²SCAN-D4": -3.5, "ωB97M(2)": -6.7, "CCSD(T)": -6.7}, "spread_across_methods_in_powers_of_ten": 3.2, "in_ωB97M-V": {"set_by": "the products' parting", "ΔH_kJ_per_mol": 283, "log10_of_the_prefactor_of_exp(−ΔH/RT)_per_s": 20.4}}, "400 °C": {"log10_of_the_rate_per_s": {"ωB97M-V": -1.5, "PBE0-D3(BJ)": -0.4, "r²SCAN-D4": 0.1, "ωB97M(2)": -2.6, "CCSD(T)": -2.6}, "spread_across_methods_in_powers_of_ten": 2.7, "in_ωB97M-V": {"set_by": "the products' parting", "ΔH_kJ_per_mol": 282, "log10_of_the_prefactor_of_exp(−ΔH/RT)_per_s": 20.4}}}, "species": [{"species": "GeCl3(hfac)", "name": "trichloro(hexafluoroacetylacetonato)germane", "formula": "C5HCl3F6GeO2", "spin": "singlet", "starts_relaxed": {"by the learned potential": 32, "by DFT, until clearly higher": 3}, "in_PBE0-D3(BJ)": {"bonds_to_the_centre": [{"ligand": "Cl", "count": 1, "distances_Å": {"Ge–Cl": 2.109}, "bond_order": 0.91, "relaxed_force_constant_N_per_m": 263, "ligand's_intrinsic_charge_e": -0.25}, {"ligand": "Cl", "count": 1, "distances_Å": {"Ge–Cl": 2.12}, "bond_order": 0.89, "relaxed_force_constant_N_per_m": 213, "ligand's_intrinsic_charge_e": -0.27}, {"ligand": "Cl", "count": 1, "distances_Å": {"Ge–Cl": 2.098}, "bond_order": 0.94, "relaxed_force_constant_N_per_m": 265, "ligand's_intrinsic_charge_e": -0.23}, {"ligand": "hfac", "count": 1, "binds": "by 1 of its 2 possible donor atoms", "distances_Å": {"Ge–O": [1.794, 2.699]}, "sum_of_those_bonds'_orders": 0.72, "relaxed_force_constant_N_per_m": 211, "ligand's_intrinsic_charge_e": -0.45}], "angles_degrees": {"Cl–Ge–Cl": [106, 107, 118], "Cl–Ge–O": [100, 112, 113]}, "centre's_charge_e": {"intrinsic": 1.2, "Bader": 2.14}, "dipole_moment_D": 0.76, "highest_filled_level_eV": -8.78, "orbital_gap_eV": 5.53, "zero_point_energy_kJ_per_mol": 188.1, "entropy_at_298_K_J_per_mol_K": 591, "strongest_harmonic_infrared_bands_[cm⁻¹,km/mol]": [[1181, 241], [1204, 238], [1239, 303], [1292, 543], [1670, 234]], "atoms_Å": "Ge 0.000 0.000 0.000; Cl 1.219 0.802 1.522; Cl 0.214 1.274 -1.681; Cl -2.061 -0.133 0.365; F 2.012 -3.205 -2.357; C 2.623 -2.658 -1.308; F 3.234 -1.546 -1.717; F 3.552 -3.508 -0.879; C 1.610 -2.322 -0.219; O 0.685 -1.511 -0.683; C 1.709 -2.873 1.003; C 0.720 -2.640 2.028; C 0.861 -3.516 3.294; F 0.781 -4.810 2.966; F 2.058 -3.309 3.854; F -0.075 -3.245 4.182; O -0.187 -1.842 1.963; H 2.523 -3.553 1.198"}}, {"species": "GeCl3", "name": "germanium trichloride", "formula": "Cl3Ge", "spin": "doublet", "⟨S²⟩_in_ωB97M-V": 0.754, "starts_relaxed": {"by the learned potential": 16, "by DFT, until clearly higher": 3}, "in_PBE0-D3(BJ)": {"bonds_to_the_centre": [{"ligand": "Cl", "count": 3, "distances_Å": {"Ge–Cl": 2.149}, "bond_order": 0.96, "relaxed_force_constant_N_per_m": 230, "ligand's_intrinsic_charge_e": -0.26}], "angles_degrees": {"Cl–Ge–Cl": [109]}, "centre's_charge_e": {"intrinsic": 0.78, "Bader": 1.49}, "centre's_intrinsic_spin_population": 0.59, "dipole_moment_D": 1.15, "highest_filled_level_eV": -7.64, "orbital_gap_eV": 2.95, "zero_point_energy_kJ_per_mol": 9.8, "entropy_at_298_K_J_per_mol_K": 336, "strongest_harmonic_infrared_bands_[cm⁻¹,km/mol]": [[128, 3], [162, 4], [379, 9], [418, 183]], "atoms_Å": "Ge 0.000 0.000 0.000; Cl 1.586 -1.138 -0.899; Cl 0.638 2.044 0.179; Cl -0.378 -0.783 1.965"}}, {"species": "hfac", "name": "the neutral radical of the hexafluoroacetylacetonato ligand", "formula": "C5HF6O2", "smiles": "[O]C(=CC(=O)C(F)(F)F)C(F)(F)F", "spin": "doublet", "⟨S²⟩_in_ωB97M-V": 0.775}], "run_times": ["search over shapes, conformers and spins, with the learned potential OrbMol-v2, 3 runs (4 to 18 atoms): 15 to 156 s each on 4 vCPUs (AMD EPYC).", "PBE0-D3(BJ) relaxations and vibrations, in the DFT code (18 atoms): 510 s on 16 vCPUs (AMD EPYC).", "single points in four functionals, with PBE0's charges and bond orders, in the DFT code (18 atoms): 146 s on 16 vCPUs (AMD EPYC).", "PBE0-D3(BJ) relaxations and vibrations, in the DFT code (4 atoms): 241 s on 4 vCPUs (AMD EPYC).", "single points in four functionals, with PBE0's charges and bond orders, in the DFT code (4 atoms): 41 s on 4 vCPUs (AMD EPYC).", "PBE0-D3(BJ) relaxations and vibrations, in the DFT code (14 atoms): 222 s on 8 vCPUs (AMD EPYC).", "single points in four functionals, with PBE0's charges and bond orders, in the DFT code (14 atoms): 73 s on 8 vCPUs (AMD EPYC).", "CCSD(T) in a triple-zeta basis, and MP2 in a quadruple-zeta one, in the DFT code (18 atoms): 51 s on one H200.", "CCSD(T) in a triple-zeta basis, and MP2 in a quadruple-zeta one, in the DFT code (4 atoms): 48 s on 8 vCPUs (AMD EPYC).", "CCSD(T) in a triple-zeta basis, and MP2 in a quadruple-zeta one, in the DFT code (14 atoms): 47 s on one H100.", "PBE0-D3(BJ) single points of the two unrelaxed fragments, in the DFT code (14 atoms): 19 s on 8 vCPUs (AMD EPYC)."]}